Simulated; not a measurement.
{"step": "IrCl3* → IrCl2* + Cl*", "face": "Ir(111)", "about": "Part of a network of reactions for the thermal atomic layer deposition of Ir on itself. The slab was cut from the crystal at rev-vdW-DF2's lattice (a = 3.859 Å), and is 11.1 Å thick, with its lowest 67% of atoms held. In rev-vdW-DF2's tests of this slab with Cl, CO and an adatom, a finer k-mesh than the energies' moved an energy of adsorption by up to 0.02 eV (1.0%), a wider cell (where the site was the same) by 0.05 eV (2.3%), and more held layers by 0.06 eV (2.9%), where the percentages are of those energies' mean size.", "method": "Plane-wave PAW DFT in our DFT code. rev-vdW-DF2 made the structures and vibrations, from starts that learned potentials proposed, and r²SCAN+rVV10, optB88-vdW and RPBE are single points on those structures. optB88-vdW is close kin to rev-vdW-DF2, so their agreement shows little, and RPBE has no dispersion, so it binds large fragments too weakly. A star marks what is adsorbed. Each fragment is alone in its cell on a clean face, where a film that grows is crowded and rough. Energies are electronic, with no zero-point energy unless they say so. The slab is Ir96, with its lowest 64 atoms held, in a cell of 1.03 nm² by 27.5 Å, with a dipole correction. Its k-mesh is 2×2 shifted for structures and 3×3 shifted for energies, which are extrapolated from a Gaussian smearing of 0.2 eV. Each energy had a search for lower electronic states. rev-vdW-DF2's also tested for a magnet, and the other methods have spin only where it found one. Wavenumbers are with the slab held still, so by the reduced mass the stretch of a bond to one of its atoms is too low, by up to about half where that atom is much the lighter. Reactants and products are each at their lowest found, and apart, from runs that aren't among those timed here. For a metal complex that any cycle doses, a whole silane, H2, O2, O3 and N2O, that is only among the forms in which it lands from the gas. Free molecules and solids were relaxed in rev-vdW-DF2 too, in cells and meshes of their own, and each method has one cutoff for them and the slab. Atoms count as bonded within 1.22 times the sum of their covalent radii plus 0.1 Å, and hollows of different stacking aren't told apart.", "search": "The learned potential PET-MAD began 18 scans and 40 guesses with the bonds half made, and refined the lowest, which it also tried at 24 other places. Another learned potential climbed from 32 copies of the lowest tops. DFT tried 4 of the lowest paths, and a lower one may exist. Moves between sites and conformers are taken to be faster than the step. One calculator jumped between all these structures, which is the likely cause of any warning on its trajectory's energy.", "known_errors": ["Against 15 barriers of small molecules on Ru, Rh, Ir and NiAl, derived from measurements (three are those of functionals that match molecular beams, one of them RPBE), the mean absolute error was 0.41 eV (46% of the mean size) in rev-vdW-DF2, 0.50 (55%) in r²SCAN+rVV10, 0.35 (39%) in optB88-vdW and 0.16 (18%) in RPBE. On average rev-vdW-DF2 put the 7 from the gas 0.56 eV (77%) too low, the 5 splittings on the surface 0.29 eV (31%) too low and the 3 recombinations 0.28 eV (22%) too high. In rev-vdW-DF2, 29 differences between them of over 0.2 eV (0.87 on average) were 58% off, and 86% had the right sign. So rev-vdW-DF2 missed our pass mark (0.2 eV and 25%, with differences under 50% off and 85% right in sign). RPBE met it. Trends between faces are barely tested. No measured case had a halogen, a precursor or a large ligand, or was on Mo or a silicide.", "In all 26 whole reactions that were checked against tabulated enthalpies (of metal halides, carbonyls and RuO₄), all four methods put the way from the gaseous precursor to the film too far uphill, by a mean 1.6 to 1.9 eV a molecule (47% to 57% of the mean size). Their spread doesn't show this error, and how it's shared among the steps is unknown.", "A random 162 steps were searched again on PET-MAD alone, about three times as hard and from another seed. In rev-vdW-DF2 its top was over 0.1 eV lower (about 14% of a typical barrier) in 24, and that much higher in 11. Only 10 of the lower ones were converged saddles that lead to the products, and those were at most 0.5 eV lower.", "As a test of the program alone, VASP made r²SCAN+rVV10 single points on the same structures for 1099 steps of smaller fragments without spin. Its barriers differed from our DFT code's by a mean 0.004 eV (0.6% of their mean size), and by at most 0.03."], "outcome": "The top is a saddle that was converged on DFT's forces, with a negative curvature along its mode. DFT relaxations from its two sides gave the structures before and after it. Those could stop at 0.05 eV/Å, so either may be a shelf and no true minimum.", "top_above_the_reactants_eV": {"rev-vdW-DF2": 0.32, "r²SCAN+rVV10": 0.34, "optB88-vdW": 0.36, "RPBE": 0.43, "range": "0.11 eV, 30% of their mean size (0.04 eV without RPBE)"}, "top_above_the_free_molecule_eV": {"rev-vdW-DF2": -4.34, "r²SCAN+rVV10": -4.66, "optB88-vdW": -4.21, "RPBE": -2.62, "range": "2.04 eV, 52% of their mean size (0.45 eV without RPBE)", "signs": "agree"}, "reaction_energy_eV": {"rev-vdW-DF2": -0.3, "r²SCAN+rVV10": -0.35, "optB88-vdW": -0.25, "RPBE": -0.23, "range": "0.12 eV, 42% of their mean size (0.10 eV without RPBE)", "signs": "agree"}, "rates": {"about": "By transition-state theory, at kT/h over the highest in free energy of the top and the two sides, with no tunnelling, diffusion or count of equivalent paths. Where two fragments meet, a constant is per site, and is to be multiplied by both coverages. The adsorbate's atoms vibrate harmonically on a rigid slab, with imaginary modes and those under 50 cm⁻¹ raised to that, which understates the entropy of what is loosely bound.", "°C": [200, 300, 400], "forward": {"rev-vdW-DF2_zero_point_change_to_the_top_eV": -0.02, "rev-vdW-DF2_prefactor_over_the_top_at_300_°C_per_s": "5.0e+12", "log10_rate_constant_per_s": {"rev-vdW-DF2": [9.5, 10.1, 10.5], "r²SCAN+rVV10": [9.3, 9.9, 10.4], "optB88-vdW": [9.0, 9.7, 10.2], "RPBE": [8.3, 9.1, 9.6], "range": [1.2, 1.0, 0.9], "range_without_RPBE": [0.5, 0.4, 0.3]}}, "backward": {"rev-vdW-DF2_zero_point_change_to_the_top_eV": 0.0, "rev-vdW-DF2_prefactor_over_the_top_at_300_°C_per_s": "1.0e+12", "log10_rate_constant_per_s": {"rev-vdW-DF2": [5.5, 6.6, 7.4], "r²SCAN+rVV10": [4.8, 6.0, 6.9], "optB88-vdW": [5.5, 6.6, 7.4], "RPBE": [5.0, 6.2, 7.1], "range": [0.7, 0.6, 0.5], "range_without_RPBE": [0.7, 0.6, 0.5]}}, "from_the_gas": {"about": "Of an ideal gas that is trapped at every collision, and then either leaves or takes this step, on 15 sites a nm².", "collisions_per_site_and_s_at_10_Pa": [4700.0, 4200.0, 3900.0], "log10_chance_per_collision": {"rev-vdW-DF2": [0.0, 0.0, 0.0], "r²SCAN+rVV10": [0.0, 0.0, 0.0], "optB88-vdW": [0.0, 0.0, 0.0], "RPBE": [0.0, 0.0, 0.0], "range": [0.0, 0.0, 0.0], "range_without_RPBE": [0.0, 0.0, 0.0]}}}, "in_rev-vdW-DF2": {"apart": {"IrCl3*": "Ir to 2 Ir; Cl to 1 Ir (×2)", "IrCl2*": "Ir to 3 Ir; Cl to 1 Ir", "Cl*": "Cl to 3 Ir"}, "along_the_path": {"before": {"eV_against_the_top_on_the_structures_mesh": -0.04, "parting_Ir1–Cl2_Å": 2.42, "bonded": "Ir to 3 Ir; Cl to 2 Ir; Cl to 1 Ir"}, "top": {"eV_against_the_top_on_the_structures_mesh": 0.0, "parting_Ir1–Cl2_Å": 2.77, "bonded": "Ir to 3 Ir; Cl to 2 Ir; Cl to 1 Ir"}, "after": {"eV_against_the_top_on_the_structures_mesh": -0.08, "parting_Ir1–Cl2_Å": 3.35, "bonded": "Ir to 3 Ir; Cl to 3 Ir; Cl to 1 Ir"}}, "at_the_top": {"bonds_to_the_slab_Å": {"Ir1–Ir(s)": [2.44, 2.5, 2.76], "Cl2–Ir(s)": [2.43, 2.45], "Cl3–Ir(s)": [2.42]}, "own_bonds_Å": {"Ir1–Cl2": 2.77, "Ir1–Cl3": 2.38, "Ir1–Cl4": 2.27}, "bader_charge_e": -0.51, "bader_charges_e": {"Ir1": 0.45, "Cl2": -0.28, "Cl3": -0.29, "Cl4": -0.38}, "work_function_eV": {"clean": 5.75, "with_it": 5.96}, "d_band_centre_of_the_bonded_atoms_when_clean_eV": -2.13, "largest_move_of_a_slab_atom_Å": 0.16, "wavenumbers_cm-1": "45i 44 63 86 94 112 127 149 215 233 242 351", "structure_Å": "Ir1 0.00 0.00 1.99; Cl2 1.46 2.36 2.06; Cl3 0.00 -2.33 2.45; Cl4 -0.39 0.46 4.17; Ir(s) 1.50 -0.42 0.03; Ir(s) -0.01 2.06 0.14; Ir(s) -1.41 -0.37 0.03; Ir(s) 2.80 2.03 0.03; Ir(s) 0.05 -2.74 0.07"}}, "doubts": ["Some of these results are doubtful; see the notes after them."], "notes_on_the_results": {"doubts": ["IrCl2* is 0.15 eV higher in rev-vdW-DF2 in the lowest pose found with no bond past the usual limit.", "On PET-MAD the molecule broke as it landed in 82 of 112 tries, so it probably also has a faster way to split than this one."]}, "run_times": ["a search for a fragment's poses with the learned potential PET-MAD (100 atoms): 907 s on 16 vCPUs (AMD EPYC).", "a search for a step's saddles with the learned potential PET-MAD (100 atoms): 814 s on 16 vCPUs (AMD EPYC).", "rev-vdW-DF2 search for a saddle and its ends in our DFT code, with the learned potential PET-MAD choosing the steps, 2 runs (100 atoms): 862 to 1,244 s each on 16 vCPUs (AMD EPYC).", "rev-vdW-DF2 relaxation of a slab in our DFT code (96 atoms): 58 s on 16 vCPUs (AMD EPYC).", "rev-vdW-DF2 single point on a slab in our DFT code, with a search for lower electronic states, 3 runs (96 to 100 atoms): 30 to 620 s each on 16 vCPUs (AMD EPYC).", "r²SCAN+rVV10 single point on a slab in our DFT code, with a search for lower electronic states, 2 runs (96 to 100 atoms): 206 to 325 s each on 16 vCPUs (AMD EPYC).", "optB88-vdW single point on a slab in our DFT code, with a search for lower electronic states, 2 runs (96 to 100 atoms): 52 to 81 s each on 16 vCPUs (AMD EPYC).", "RPBE single point on a slab in our DFT code, with a search for lower electronic states, 2 runs (96 to 100 atoms): 39 to 77 s each on 16 vCPUs (AMD EPYC).", "searches for saddles and their ends with a learned potential, and not DFT (100 atoms): 20 s on one shared H100.", "rev-vdW-DF2 force constants of an adsorbate by finite differences in our DFT code (100 atoms): 649 s on 16 vCPUs (AMD EPYC)."]}